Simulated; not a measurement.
{"defect": "a dangling bond on Ge, backed by two Ge and one O", "passivant": "F", "place": "0.6 Å into the Ge from interface 1, Ge(001) under SiO₂", "stack": "SiO₂ on Ge(001)", "series": ["one dangling bond's passivants (at H98, a dangling bond on Ge, backed by two Ge and one O) in a stack of SiO₂ on Ge(001), by the passivant", "F on the dangling bonds in a stack of SiO₂ on Ge(001)"], "model": "The clean cell has 201 atoms and is 11.4 × 11.4 Å in the plane. It repeats 17 Å of Ge and 12 Å of amorphous SiO₂, with no vacuum. In the plane the Ge has r²SCAN's lattice constant (a = 5.677 Å). The film is one small, fully bonded network of about 2.2 g/cm³, which stands in for the glass. The channel's atoms with one, two and three bonds to O number 2, 5 and 0 at interface 1, and 2, 6 and 0 at interface 2. The cell is one of 48 networks that were annealed by switching bonds under a model of springs, with four H atoms on chosen sorts of site. The learned potential PET-MAD relaxed the lowest, and r²SCAN chose among eight for a low energy, a clean gap, a small field in the channel and a usual density. The cell was aged until 47 anneals and pushes with PET-MAD proposed nothing that r²SCAN put 0.01 eV lower. r²SCAN then relaxed its atoms and its period. A real interface has many local structures, and this is only one.", "method": "Plane-wave PAW DFT in our DFT code, with waves that fade out about a cutoff of 510 eV and end at 561, the one k-point (¼, ¼, ¼) and 0.01 eV of Gaussian smearing. The meta-GGA r²SCAN and the screened hybrid HSE06 each relaxed all the atoms, at a fixed lattice. The learned potential PET-MAD, which knows no charge, relaxed 11 starts of the bare defect and 40 with the passivant, and proposed their forms. Rough neutral single points, and then the relaxed states' orbitals, suggested which charges could be stable with the Fermi level between about -1.6 and 2.5 eV on HSE06's scale below. No charge past ±4 was tried, nor past ±2 in a cell that differs from the clean one only by an O atom or an added H. r²SCAN relaxed the likeliest forms, and any that were built by rule, with the charge +1, 0 or −1 when bare and 0 with the passivant. In each charge that the passivated one held, it also relaxed any new form among the lowest two that another learned potential found from those forms and 32 or more distortions. For the passivated defect that search had two rounds, whose starts and forms are counted together, repeats included. The second had more and other distortions, and handed up to twice as many forms to r²SCAN. HSE06 relaxed the lowest of them, and further starts. Each charge's lowest state was then solved again with a free spin and a search for lower electronic states. A charge counts only if it stays at the defect, and its periodic images are removed by this study's own solution of Komsa and Pasquarello's model for layered dielectrics. The single points are only of the charges that HSE06 holds. So small a cell can't show a shallow level. A layer's band edges are calculated apart, in the same functional on a k-mesh, and lined up by the potential at its inner atoms. They are the bulk material's, and lack a thin layer's confinement, though a monolayer's are those of the lone sheet. A crystal's have r²SCAN's shift from spin–orbit coupling, which nothing else has, and a glass's lie in the tails of its bands. No energy has vibrations or temperature.", "known_errors": "Against 10 measured activation energies of H₂'s reaction with dangling bonds and of the H's loss, with zero-point terms, HSE06 was 0.35 eV off on average (16% of their size). That missed our marks, but beat predicting no change between like cases. The others' mean misses were: HISS 0.36 eV (17%), r²SCAN 0.39 eV (18%). At the Si and Ge of a channel, its barriers counted from H₂ in the gas were on average 0.33 eV too low (21%), and its energies to free an H atom 0.48 eV too high (18%). Some of the measured barriers count from H₂ dissolved in the oxide, which could move that first error by 0.1 eV (6%) either way. Those are all in Si, SiGe, SiC or SiO₂, and no other material's, passivant's or step's energy was checked. r²SCAN's anharmonic X–H stretches were on average 2.6% from 12 measured ones, some of them on free surfaces. That failed our check, as it did no better between like cases than predicting no change. Against 10 measured levels of dangling bonds at Si and SiC under SiO₂, HSE06 was 0.58 eV off on average (28% of the gap). That failed our check, as it did no better between like cases than predicting no change. On Si its +1/0 levels were on average 0.31 eV too low (28%), and its 0/−1 levels 0.13 eV too high (12%). On SiC those of a C adatom over a second-layer C, which may not be the measured centre, were 2.01 eV too high (62%). Against 46 measured levels of main-group defects in bulk crystals, placed in the middle of such stacks' channels, HSE06 gave a value for 43, and was 0.13 eV off on average (7% of the gap). That missed our marks, but beat predicting no change between like cases. Against 24 measured levels of transition metals placed likewise, HSE06 was 0.18 eV off on average (13% of the gap). That passed our check. Against 9 measured levels in insulators, which are less surely assigned, HSE06 gave a value for 7, and was 0.54 eV off on average (8% of the insulator's calculated gap), mostly too low. That missed our marks, but beat predicting no change between like cases. Against 36 measured valence offsets at insulators, HSE06 was 0.73 eV off on average (36% of their size), mostly too low. That missed our marks, but beat predicting no change between like cases. HSE06's isotropic hyperfine couplings were a median of 22% from 9 measured ones. That missed our marks, but beat predicting no change between like cases. A 4×4 k-mesh moved r²SCAN's formation energies of seven defects by up to 0.03 eV (about 1%) in a stack on Si that is 12 Å wide, and a Si vacancy's by 0.18 eV (about 5%) in one of 11 Å. The search for forms had one round unless the method says two, and it can miss a lower one, above all in a glass. After one round, a harder search put some charge over 0.1 eV lower in r²SCAN in 18 of 70 random defects, by 0.55 eV on average (19% of those formation energies) and up to 1.3. After two, a third round did so in 8 of 50 others, by 0.47 eV on average (23% of those formation energies) and up to 1.0. A state with fewer than two unpaired electrons had our DFT code's light search for lower electronic states, and its standard one lowered none of 180 such states. In 139 defects, VASP's r²SCAN levels on the same structures differed by 0.02 eV on average (0.8% of the first layer's HSE06 gap). In 73 cases drawn at random, a wider search from another seed found a passivated form over 0.1 eV lower in r²SCAN for 21, by up to 3.44 eV (74% of its binding energy). In 69 cases, VASP's r²SCAN binding energy on the same structures differed by 0.03 eV on average (0.5%).", "notes": ["The stack was built round an H atom at this site, so a larger passivant may have less room than one that was there as the insulator grew.", "In each charge the search preferred forms in which the passivant stays as a cap on that atom. One with other bonds can be lower.", "The lone interstitial: In HSE06's charge +1 it brings the new bonds Ge49–F202 and Ge58–F202. In HSE06's charge −1 it makes no bond.", "With the passivant: No other charge was run, as no form had an orbital at the defect that could take one in that range. This cell can't show a shallow level."], "conventions": "Edges, levels and orbitals count from each functional's own valence edge of Ge, where that layer comes nearest to the bare defect, though a lone interstitial inside that layer counts from the edge at its own place. A built-in field makes that edge vary with depth, which moves any energy that changes the charge. A binding energy is what it takes to remove the passivant, and a reaction energy is negative where passivation gives energy off. An energy at an edge or at mid-gap has the Fermi level there in Ge, and each defect in its lowest held charge. Atoms keep their numbers in the clean stack, added ones follow those, and z runs across the layers. Each near atom is at its periodic image nearest the defect, so a bond may cross the cell's edge. An IAO charge is an atom's charge in our DFT code's intrinsic atomic orbitals.", "band_edges_eV": {"HSE06": {"Ge": {"valence": 0.0, "conduction": 0.67}, "amorphous SiO₂": {"valence": -3.39, "conduction": 4.09}}, "HISS": {"Ge": {"valence": 0.0, "conduction": 0.93}, "amorphous SiO₂": {"valence": -3.91, "conduction": 4.63}}, "TASK": {"Ge": {"valence": 0.0, "conduction": 0.73}, "amorphous SiO₂": {"valence": -3.02, "conduction": 5.48}}, "r²SCAN": {"Ge": {"valence": 0.0, "conduction": 0.26}, "amorphous SiO₂": {"valence": -2.72, "conduction": 3.65}}, "G₀W₀ from HSE06, in the bulk crystal, on HSE06's scale, with no like correction to the defect's levels": {"known_error": "G₀W₀'s edges aren't shown to be better than the hybrids'.", "Ge": {"valence": -0.51, "conduction": 0.27}}}, "binding_energy_eV": {"against a free F atom": {"with both in charge 0": {"HSE06": 4.87, "HISS": 5.02, "r²SCAN": 5.05}, "at the valence edge": {"HSE06": 4.74, "HISS": 4.75, "r²SCAN": 4.86}, "at mid-gap": {"HSE06": 4.57, "HISS": 4.86, "r²SCAN": 4.73}, "at the conduction edge": {"HSE06": 4.24, "HISS": 4.4, "r²SCAN": 4.59}}, "against interstitial F, as found at one place 7.1 Å into the Ge": {"at the valence edge, where HSE06 gives that the charge +1": {"HSE06": 2.18, "r²SCAN": 2.14}, "at mid-gap, where HSE06 gives that the charge −1": {"HSE06": 2.01, "r²SCAN": 1.88}, "at the conduction edge, where HSE06 gives that the charge −1": {"HSE06": 1.35, "r²SCAN": 1.61}}}, "reaction_energy_at_mid-gap_eV": {"exchanging atoms with F₂ molecules": {"HSE06": -3.79, "HISS": -4.21, "r²SCAN": -3.87}, "from HF, giving off 1/2 H₂": {"HSE06": -0.89, "HISS": -1.17, "r²SCAN": -1.05}}, "effect on the gap of Ge": {"bare, it has a deep level in the gap; with the passivant, it is neutral across the gap": ["HSE06", "HISS"], "bare, it has the charge −1 across the gap, as a fixed charge or an ionised acceptor; with the passivant, it is neutral across the gap": ["r²SCAN"]}, "lowest_held_charges_as_the_Fermi_level_rises_through_that_gap": {"bare": {"HSE06": ["+1", "−1"], "HISS": ["+1", "0", "−1"], "TASK": ["−1"], "r²SCAN": ["−1"]}, "passivated": {"HSE06": ["0"], "HISS": ["0"], "r²SCAN": ["0"]}}, "charge_transition_levels_eV": {"bare": {"+1/0, which are never the lowest together in HSE06": {"HSE06": 0.14, "HISS": 0.27, "TASK": -0.24, "r²SCAN": -0.15}, "+1/−1": {"HSE06": 0.08, "HISS": 0.29, "TASK": -0.16, "r²SCAN": -0.17}, "0/−1, which are never the lowest together in HSE06": {"HSE06": 0.03, "HISS": 0.31, "TASK": -0.08, "r²SCAN": -0.19}}, "passivated": "No deep level was found."}, "agreement_of_the_functionals": {"spread_of_the_binding_energy_at_mid-gap": "0.29 eV, or 6% of HSE06's binding energy", "all_give_the_reaction_with_the_elements_one_sign": true, "all_give_one_effect_on_the_gap": false}, "bare_at_mid-gap_in_HSE06": [{"charge": "−1", "net_spin_moment_mu_B": 0, "atoms": [{"atom": "Ge94", "bonds_angstrom": {"O173": 1.813, "Ge86": 2.557, "Ge85": 2.569}, "bond_angles_degrees": [90.0, 105.0, 107.0], "iao_charge": 0.37, "iao_charge_in_the_clean_stack": 0.61}], "largest_move_of_a_host_atom_angstrom": {"within 5 Å": 0.57, "beyond": 0.05}, "localised_orbitals": [{"eV": -0.37, "spin": "both", "filling": 1.0, "share_on_the_near_atoms": 0.56, "largest_shares": {"Ge94": 0.26, "Ge86": 0.11, "Ge85": 0.08, "Ge77": 0.04}}], "included_correction_for_periodic_images_eV": 0.03}], "passivated_in_HSE06": [{"charge": "0", "net_spin_moment_mu_B": 0, "atoms": [{"atom": "F202", "bonds_angstrom": {"Ge94": 1.759}, "iao_charge": -0.54}, {"atom": "Ge94", "bonds_angstrom": {"F202": 1.759, "O173": 1.764, "Ge86": 2.429, "Ge85": 2.442}, "bond_angles_degrees": [97.3, 98.5, 100.4, 112.5, 119.7, 121.0], "iao_charge": 0.99, "iao_charge_in_the_clean_stack": 0.61}], "new_bonds_angstrom": {"Ge94–F202": 1.76}, "largest_move_of_a_host_atom_angstrom": {"within 5 Å": 0.23, "beyond": 0.09}, "included_correction_for_periodic_images_eV": 0.0, "near_atoms_angstrom": {"F202": [0.65, 0.6, 0.04], "Ge94": [-0.65, -0.6, -0.04], "O173": [-0.94, -0.77, 1.69], "Ge86": [0.58, -2.29, -1.27], "Ge85": [-2.26, 0.59, -1.43], "Ge73": [2.0, -0.8, -2.67], "O172": [1.65, 2.7, 1.42], "Si115": [-2.26, -1.55, 2.23], "Ge80": [-0.83, 2.01, -2.83], "Ge91": [2.43, 2.68, -0.17], "Ge81": [3.4, 0.73, -1.31], "O147": [-2.67, -2.47, 0.96], "O175": [-2.86, 2.19, 1.39], "Ge88": [0.64, 3.48, -1.57], "O167": [1.11, 1.47, 3.74], "Si129": [2.24, 2.14, 2.81], "O157": [3.32, 1.03, 2.37], "Ge95": [-3.83, 1.81, -0.06], "O189": [-3.41, -0.53, 2.64]}}], "run_times": ["r²SCAN relaxation in our DFT code, 24 runs (200 to 202 atoms): 65 to 612 s each on 16 vCPUs (AMD EPYC, AMD EPYC 9755, Intel Xeon, Intel Xeon 6975P-C, Intel Xeon Platinum 8488C).", "search of the defect's forms with the learned potential PET-MAD, 5 runs (200 to 202 atoms): 91 to 265 s each on 16 vCPUs (AMD EPYC, Intel Xeon).", "r²SCAN single point with a search for lower states in our DFT code, 5 runs (200 to 201 atoms): 143 to 401 s each on 16 vCPUs (AMD EPYC, AMD EPYC 9755, Intel Xeon).", "r²SCAN rough single points on the proposed forms in our DFT code, 8 runs (200 to 202 atoms): 70 to 236 s each on 16 vCPUs (AMD EPYC, Intel Xeon).", "HSE06 relaxation in our DFT code, 3 runs (200 to 201 atoms): 371 to 445 s each on 16 vCPUs (AMD EPYC).", "HSE06 single point with a search for lower states in our DFT code (201 atoms): 45 s on one H200.", "HSE06 relaxation in our DFT code, 2 runs (200 to 202 atoms): 781 to 1,139 s each on 32 vCPUs (AMD EPYC, Intel Xeon).", "HSE06 single point with a search for lower states in our DFT code, 7 runs (200 to 202 atoms): 39 to 49 s each on one H100.", "HISS single point with a search for lower states in our DFT code, 2 runs (200 atoms): 1,127 to 1,466 s each on 32 vCPUs (AMD EPYC, Intel Xeon).", "HISS single point with a search for lower states in our DFT code (201 atoms): 64 s on one H200.", "HISS single point with a search for lower states in our DFT code, 2 runs (200 to 201 atoms): 54 to 88 s each on one H100.", "TASK single point with a search for lower states in our DFT code, 4 runs (200 to 201 atoms): 155 to 486 s each on 16 vCPUs (AMD EPYC, AMD EPYC 9755, Intel Xeon).", "relaxations with a learned potential, and not DFT, 6 runs (201 to 202 atoms): 3 to 7 s each on one shared H100.", "HSE06 relaxation in our DFT code, 3 runs (201 to 202 atoms): 20 to 27 s each on one H100.", "r²SCAN single point with a search for lower states in our DFT code, 2 runs (202 atoms): 14 to 20 s each on one H100.", "r²SCAN relaxation in our DFT code (201 atoms): 18 s on one H100."]}